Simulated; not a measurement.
{"formula": "PbMgOsO6", "space_group": "P312", "property": "Bader charges", "method": {"name": "r²SCAN, with Bader's analysis of the density", "program": "our DFT code", "known_error": "In our tests on over 100 crystals, our DFT code's and VASP's mean charges of an element differed by 0.01 e in the median, and by about 0.3 e at most, in perchlorates, where our DFT code's match a calculation with all the electrons."}, "notes": ["A Bader charge is not an oxidation state: in a salt it's usually smaller, and in an alloy it also counts how the atoms share the space.", "Our own script averages the atoms' charges, and gives any maximum of the density on a bond between two like atoms of a non-metal or metalloid to those atoms.", "Electrons between the atoms, as in an electride, count as an atom's unless the density has a maximum there.", "The values leave out spin–orbit coupling."], "caution": "The crystal's structure or ground state is in some doubt; see the notes after the results.", "values": {"mean_charges_e": {"Pb": 1.66, "Mg": 1.76, "Os": 2.9, "O": -1.05}, "mean_basin_volumes_Å3": {"Pb": 19.9, "Mg": 4.5, "Os": 9.0, "O": 14.1}}, "structure": {"cell": {"a": 5.226, "c": 4.994}, "sites": [["Pb", "1a", 0, 0, 0], ["Mg", "1d", "1/3", "2/3", 0.5], ["Os", "1f", "2/3", "1/3", 0.5], ["O", "6l", 0.3937, 0.0268, 0.7131]], "relaxed_in": "r²SCAN", "starting_structure": "a calculated one from the Alexandria database"}, "ground_state": {"method": "r²SCAN", "program": "our DFT code", "energy_above_hull_meV_per_atom": 27, "magnetic_order": "none"}, "notes_on_the_results": {"notes": ["The remaining notes are on the crystal's structure and ground state.", "The ground state's bands, in r²SCAN, touch or overlap only slightly, and that functional can close a real gap.", "Spin–orbit coupling takes the ground state's density of states at the Fermi level from 0.07 to 0.09 per eV per atom."]}, "run_times": {"this_property": ["Our DFT code, r²SCAN single point with Bader charges (9 atoms, 10×10×10 k-mesh): 48 s on 4 vCPUs (Intel Xeon)."]}}